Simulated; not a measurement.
{"property": "how strain changes a hop's barrier", "host": "fcc Au", "formula": "Au", "defect": "Zr on a site of Au paired with a vacancy of Au", "symbol": "Zr_Au–v_Au", "method": "Plane-wave PAW DFT, in a supercell of 108 sites with 4×4×4 k-points, Methfessel–Paxton smearing of 0.2 eV and the defect's own symmetry, at 0 K and without vibrations, dispersion or spin–orbit coupling. The starts are the lowest form and the highest saddle of the lowest path for long-range travel that a search with elastic bands had found in r²SCAN, without strain and with an older build. That path keeps the vacancy within 4.2 Å of the guest. PBEsol relaxed the atoms to 0.005 eV/Å without strain, and to 0.01 at each strain of the series. The saddle, to twice those forces, came from a minimum-mode search on 2×2×2 k-points that tested its curvature and order once but not its ends, and was mostly followed by relaxations across that mode and our own Newton steps along it. r²SCAN and RPBE each moved the atoms again, without strain. Each method has its own lattice and elastic constants, and its cutoff's middle is 390 eV in PBEsol, 450 eV in r²SCAN and 390 eV in RPBE. Each relaxed cell was searched for lower electronic states of that symmetry. A strained one starts from the unstrained structure and magnetic order, so another form may come lower under strain. Dipoles come from the stress less the perfect supercell's, averaged over the defect's own symmetry.", "known_error": "This kind missed its check against measurements. The main methods missed five measured migration volumes, all small and four of them in metals, by 93% of their mean size on average, and one in its sign. PBEsol came within 15% on average of ten activation volumes of diffusion in Cu, Ag, Au and Al, but those are mostly the vacancy's formation. Five interstitials' anisotropies at rest in bcc metals came within 4% on average, though four were measured only as one range. No compound or saddle's anisotropy was checked. The k-mesh suits the barrier and the migration volume, in which its error mostly cancels, but is coarse for each state's own relaxation volume and dipole. ", "definitions": "Strain and stress are positive in tension. The conventional cell's a lies along x and its b in the plane of x and y, and tensors are listed as xx, yy, zz, yz, xz and xy. The elastic dipole is minus the formation energy's slope in the strain, with the atoms' chemical potentials fixed. The relaxation volume is that energy's slope in the pressure, where 1 Å³ is 6.24 meV/GPa. It's the crystal's change of volume at a fixed number of sites. An atom's listed neighbours are only its nearest, and may leave out bonds that are over about a tenth longer. So these volumes and the series leave out the new site that a vacancy's atom may take elsewhere, which its formation volume and enthalpy would include. The barrier is the saddle's energy over the lowest form's, which needn't lie beside it, and leaves out the defect's formation. The migration dipole is the saddle's less the mean over the lowest form's orientations, and a positive migration volume means that pressure raises the barrier. Under biaxial strain the crystal is a film on the named plane with a free face, and under uniaxial stress a bar along the named direction with free sides, both by linear elasticity. Slopes are for the printed orientation under each equivalent plane or direction. The series takes at each sign the one that lowers the energy most, as if the defect could turn, and does so for the form and the saddle separately, so it gives the easiest copy of this hop, which needn't be enough for long-range travel. The barrier's slopes hold only while a strain splits the lowest form's orientations by less than kT.", "notes": [], "host_crystal": {"space_group": "Fm-3m", "a_b_c_Å": {"PBEsol": [4.083, 4.083, 4.083], "r²SCAN": [4.124, 4.124, 4.124], "RPBE": [4.198, 4.198, 4.198]}, "volume_per_atom_Å3": {"PBEsol": 17.01, "r²SCAN": 17.54, "RPBE": 18.5}, "bulk_modulus_GPa": {"PBEsol": 175, "r²SCAN": 154, "RPBE": 121}, "elastic_constants_in_PBEsol_GPa": {"C11": 193, "C12": 166, "C44": 34}}, "lowest_form": {"structure_in_PBEsol": {"point_group_within_0.04_Å": "4mm", "in_words": "One Zr has 12 Au at 2.87 to 2.89 Å, and lies on a site of Au, which in the perfect crystal has 12 neighbours at a mean 2.89 Å. A site of Au, which in the perfect crystal has 12 neighbours at a mean 2.89 Å, is empty, with 12 Au at 2.83 Å from its middle.", "nearest_atoms_Å": ["Zr 2.03 0.00 0.00", "Au -0.03 1.99 0.00", "Au -0.03 0.00 1.99", "Au -0.03 -1.99 0.00", "Au -0.03 0.00 -1.99", "Au -4.03 2.00 0.00", "Au -4.03 0.00 2.00", "Au -2.04 2.00 2.00", "Au -4.03 -2.00 0.00", "Au -2.04 -2.00 2.00", "Au -4.03 0.00 -2.00", "Au -2.04 2.00 -2.00", "Au -2.04 -2.00 -2.00", "Au 2.04 2.03 2.03", "Au 2.04 -2.03 2.03", "Au 2.04 2.03 -2.03", "Au 2.04 -2.03 -2.03", "Au 4.08 2.03 0.00", "Au 4.08 0.00 2.03", "Au 4.08 -2.03 0.00"]}, "Bader_charges_and_volumes_in_PBEsol": "Zr +1.80 e and 12.5 Å³", "elastic_dipole_eV": {"PBEsol": [-4.2, -4.1, -4.1, 0.0, 0.0, 0.0], "r²SCAN": [-4.1, -3.8, -3.8, 0.0, 0.0, 0.0], "RPBE": [-3.3, -3.0, -3.0, 0.0, 0.0, 0.0]}, "relaxation_volume_Å3": {"PBEsol": -3.8, "r²SCAN": -4.1, "RPBE": -4.1}}, "saddle": {"structure_in_PBEsol": {"point_group_within_0.04_Å": "mmm", "in_words": "One Zr lies between the sites, with 4 Au at 2.70 Å. A site of Au, which in the perfect crystal has 12 neighbours at a mean 2.89 Å, is empty, with 7 Au at 2.70 to 2.82 Å and 4 Au at 3.06 Å from its middle. A second has the same distances.", "nearest_atoms_Å": ["Zr 0.00 0.00 0.00", "Au 1.04 -1.04 2.26", "Au -1.04 1.04 2.26", "Au 1.04 -1.04 -2.26", "Au -1.04 1.04 -2.26", "Au -2.90 0.92 0.00", "Au -0.92 2.90 0.00", "Au 2.90 -0.92 0.00", "Au 0.92 -2.90 0.00", "Au 3.00 3.00 0.00", "Au -3.00 -3.00 0.00", "Au -2.99 -1.00 2.02", "Au 1.00 2.99 2.02", "Au 2.99 1.00 2.02", "Au -1.00 -2.99 2.02", "Au -2.99 -1.00 -2.02", "Au 1.00 2.99 -2.02", "Au 2.99 1.00 -2.02", "Au -1.00 -2.99 -2.02"]}, "Bader_charges_and_volumes_in_PBEsol": "Zr +1.82 e and 14.7 Å³", "elastic_dipole_eV": {"PBEsol": [-4.0, -4.0, 2.5, 0.0, 0.0, -0.6], "r²SCAN": [-3.8, -3.8, 2.8, 0.0, 0.0, -0.8], "RPBE": [-3.2, -3.2, 3.1, 0.0, 0.0, -0.7]}, "relaxation_volume_Å3": {"PBEsol": -1.7, "r²SCAN": -1.7, "RPBE": -1.5}}, "hop": {"largest_moves_between_its_ends": "Zr by (2.0, 2.0, 0.0) Å", "barrier_eV": {"PBEsol": 1.37, "r²SCAN": 1.27, "RPBE": 1.26}, "migration_dipole_eV": {"PBEsol": [0.2, 0.2, 6.6, 0.0, 0.0, -0.6], "r²SCAN": [0.1, 0.1, 6.7, 0.0, 0.0, -0.8], "RPBE": [-0.1, -0.1, 6.1, 0.0, 0.0, -0.7]}, "migration_volume_Å3": {"PBEsol": 2.1, "r²SCAN": 2.4, "RPBE": 2.6}, "slopes_of_the_barrier": {"meV_per_%_of_biaxial_strain": {"(1 1 1), (1 1 -1)": {"PBEsol": -25, "r²SCAN": -25, "RPBE": -22}, "(1 -1 -1), (1 -1 1)": {"PBEsol": -4, "r²SCAN": 0, "RPBE": -1}}, "meV_per_%_of_strain_under_uniaxial_stress": {"[1 0 0], [0 1 0]": {"PBEsol": 30, "r²SCAN": 31, "RPBE": 29}, "[0 0 1]": {"PBEsol": -64, "r²SCAN": -66, "RPBE": -63}}}, "classical_rates_with_an_assumed_prefactor_of_1e13_per_s": {"at_400_°C": {"log10_of_hops_per_s": {"PBEsol": 2.8, "r²SCAN": 3.5, "RPBE": 3.5}, "factor_at_1_GPa_of_pressure": {"PBEsol": 0.8, "r²SCAN": 0.77, "RPBE": 0.76}, "range_of_the_methods_in_decades": 0.8}}}, "agreement_of_the_methods": "Each of the defect's volumes and slopes has 3 methods. Of the 6 that aren't close to zero, they agree on every sign, and their range is a median 9% of the largest size.", "series_in_PBEsol": {"hydrostatic_pressure": {"volume_change_%": [-1.5, 0.0, 1.5], "pressure_GPa": [2.75, 0.0, -2.5], "lowest_form": {"mean_distance_from_Zr_to_its_12_nearest_Au_Å": [2.864, 2.877, 2.89], "mean_distance_from_an_empty_site_of_Au_to_its_neighbours_Å": [2.813, 2.83, 2.847]}, "saddle": {"mean_distance_from_Zr_to_its_4_nearest_Au_Å": [2.682, 2.697, 2.711], "mean_distance_from_an_empty_site_of_Au_to_its_neighbours_less_any_that_has_left_its_site_Å": [2.868, 2.884, 2.899]}, "barrier_eV": [1.402, 1.366, 1.333]}, "biaxial_strain_on_(1 1 1)_unless_another_is_named": {"strain_%": [-2.0, -1.0, 0.0, 1.0, 2.0], "stress_GPa": [-4.1, -1.83, 0.0, 1.45, 2.59], "volume_change_per_unit_strain": 0.62, "lowest_form": {"mean_distance_from_Zr_to_its_12_nearest_Au_Å": [2.864, 2.871, 2.877, 2.882, 2.886], "mean_distance_from_an_empty_site_of_Au_to_its_neighbours_Å": [2.813, 2.822, 2.83, 2.836, 2.841]}, "saddle": {"plane": ["(1 -1 -1)", "(1 -1 -1)", null, "(1 1 1)", "(1 1 1)"], "mean_distance_from_Zr_to_its_4_nearest_Au_Å": [2.692, 2.694, 2.697, 2.707, 2.718], "mean_distance_from_an_empty_site_of_Au_to_its_neighbours_less_any_that_has_left_its_site_Å": [2.872, 2.879, 2.884, 2.892, 2.9]}, "barrier_eV": [1.409, 1.379, 1.366, 1.339, 1.303]}, "uniaxial_stress_along_[1 0 0]_unless_another_is_named": {"strain_%": [-1.0, 0.0, 1.0], "stress_GPa": [-0.35, 0.0, 0.42], "volume_change_per_unit_strain": 0.07, "lowest_form": {"direction": ["[1 0 0]", null, "[0 1 0]"], "mean_distance_from_Zr_to_its_12_nearest_Au_Å": [2.875, 2.877, 2.877], "mean_distance_from_an_empty_site_of_Au_to_its_neighbours_Å": [2.829, 2.83, 2.831]}, "saddle": {"direction": ["[1 0 0]", null, "[0 0 1]"], "mean_distance_from_Zr_to_its_4_nearest_Au_Å": [2.699, 2.697, 2.703], "mean_distance_from_an_empty_site_of_Au_to_its_neighbours_less_any_that_has_left_its_site_Å": [2.883, 2.884, 2.885]}, "barrier_eV": [1.34, 1.366, 1.304]}}, "run_times": ["PBEsol relaxation and search for lower states of the perfect supercell, in the DFT code (108 atoms): 73 s on 32 vCPUs (AMD EPYC).", "PBEsol relaxation and search for lower states, in the DFT code (107 atoms): 240 s on 32 vCPUs (AMD EPYC).", "PBEsol relaxations and searches for lower states under strain of the perfect supercell, in the DFT code, 6 runs (108 atoms): 198 to 465 s each on 32 vCPUs (AMD EPYC).", "PBEsol relaxations and searches for lower states under strain, in the DFT code, 3 runs (107 atoms): 664 to 1,835 s each on 32 vCPUs (AMD EPYC).", "PBEsol saddle search, in the DFT code (107 atoms): 1,139 s on 32 vCPUs (Intel Xeon).", "PBEsol saddle search and search for lower states, in the DFT code (107 atoms): 380 s on 32 vCPUs (Intel Xeon).", "PBEsol saddle searches and searches for lower states under strain, in the DFT code, 3 runs (107 atoms): 542 to 1,364 s each on 32 vCPUs (AMD EPYC, Intel Xeon).", "r²SCAN relaxation and search for lower states of the perfect supercell, in the DFT code (108 atoms): 88 s on 32 vCPUs (AMD EPYC).", "r²SCAN relaxation and search for lower states, in the DFT code (107 atoms): 1,199 s on 32 vCPUs (Intel Xeon).", "r²SCAN saddle search and search for lower states, in the DFT code (107 atoms): 1,424 s on 32 vCPUs (Intel Xeon).", "RPBE relaxation and search for lower states of the perfect supercell, in the DFT code (108 atoms): 39 s on 32 vCPUs (AMD EPYC).", "RPBE relaxation and search for lower states, in the DFT code (107 atoms): 183 s on 32 vCPUs (AMD EPYC).", "RPBE saddle search and search for lower states, in the DFT code (107 atoms): 147 s on 32 vCPUs (AMD EPYC)."]}